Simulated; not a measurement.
{"formula": "BaSi2O5", "space_group": "Pnma", "property": "large polarons", "method": {"name": "r²SCAN, by Fröhlich's model and Feynman's solution of it, from the band masses, the Born charges and the vibrations at Γ", "program": "dft", "known_error": "In our tests on six simple semiconductors and halides, the electrons' coupling lay within 20% of the value that follows from measurements in five (listed by Devreese, arXiv:cond-mat/0004497) and was half of it in CuCl (whose measured phonon we took from memory), and holes, edges of d or f bands and compounds of Pb, Bi or Po weren't tested."}, "notes": ["Masses are in electron masses, at the polar phonons' energy from each band edge, and α is the Fröhlich coupling. The model leaves out short-range forces, which can trap a carrier whatever its α.", "Here k is in the reciprocal vectors of the cell that is given.", "The remaining notes are on the crystal's structure and ground state.", "A crystal with this formula and space group has been made, but this one began from another, predicted structure, and needn't have the same arrangement of atoms.", "The gap in r²SCAN is typically 20 to 30% too narrow, by our tests."], "caution": "The crystal's structure or ground state is in some doubt; see the notes after the results.", "structure": {"cell": {"a": 5.115, "b": 7.469, "c": 13.249}, "sites": [["Ba", "4c", 0.1933, 0.25, 0.038], ["Si", "8d", 0.1892, 0.0391, 0.3019], ["O", "4c", 0.1532, 0.25, 0.2696], ["O", "8d", 0.1041, 0.0425, 0.7187], ["O", "8d", 0.2186, 0.5205, 0.9154]], "relaxed_in": "r²SCAN", "starting_structure": "a calculated one from the Alexandria database"}, "values": {"electron_frohlich_coupling": 3.48, "electron_polaron_binding_meV": 159, "electron_polaron_mass_m_e": 1.1, "hole_frohlich_coupling": null, "hole_polaron_binding_meV": null, "hole_polaron_mass_m_e": null, "mean_longitudinal_polar_phonon_meV": 43}, "ground_state": {"method": "r²SCAN", "program": "dft", "energy_above_hull_meV_per_atom": 94, "magnetic_order": "none"}, "notes_on_the_results": {"notes": ["ε∞ is 2.56 and ε₀ is 7.52, and 1/ε∞ − 1/ε₀, as a mean over directions, is 0.255. The longitudinal polar modes that screen most lie between 16 and 139 meV. One mean stands for them only roughly.", "Electrons, at Γ: the conductivity mass is 0.49, and α uses ⟨√m⟩² = 0.49. Summed over the polar modes, α is 3.48, and with a mean phonon of 43 meV the length √(ħ/2mω) is 13.4 Å. The polaron is bound by 159 meV, and its mass is 1.1.", "Holes, at a point near k = (0, 0.26, 0): the conductivity mass is 3.5, and α uses ⟨√m⟩² = 3.8. Summed over the polar modes, α is 9.76, and with a mean phonon of 43 meV the length √(ħ/2mω) is 4.8 Å. The polaron is bound by 564 meV, and its mass is 350. The polaron's binding and mass are unsure, since so strongly coupled a carrier may well trap itself and hop, which a large polaron's model doesn't describe. None of these numbers for the holes counts as a value, since in r²SCAN another valley at a point near k = (0.45, 0, 0.02), or a flat stretch of the band, lies within 0.05 eV of their edge, and the model leaves that out.", "The remaining notes are on the crystal's structure and ground state.", "The crystal lies 94 meV per atom above another structure of this formula, a measured one (COD 9000082) in space group Pnma too but with its atoms arranged differently."]}, "run_times": {"this_property": ["r²SCAN DFPT Γ-point phonons, permittivity and Born charges with their ground state (32 atoms, 24 k-points, further k-points of its own for the field's response): 68 s on 16 vCPUs (AMD EPYC).", "r²SCAN single point with band energies, 5 runs (32 atoms, 24 k-points): from 10 s (bands at 11 k-points) to 26 s (bands at 99 k-points) on 16 vCPUs (AMD EPYC), summing to 73 s.", "r²SCAN single point with band energies (32 atoms, 24 k-points, bands at 1 k-point): 19 s on 4 vCPUs (AMD EPYC).", "Together these used 39 vCPU-minutes."]}}